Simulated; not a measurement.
{"formula": "SrRu2Ga2B", "space_group": "P4/mmm", "property": "Mössbauer parameters", "of": {"nucleus": "99Ru"}, "method": {"name": "r²SCAN", "program": "dft", "known_error": "In our tests its isomer shifts missed 11 measured ones by 0.06 mm/s on average, of a range of 1.9."}, "notes": ["The parameters are for atoms at rest. Velocities are for the γ ray of 89.4 keV. The coupling is eQVzz, for the excited level's tabulated quadrupole moment Q of +231 mb (Stone, IAEA, INDC(NDS)-0833, 2021).", "The isomer shift is against Ru metal, from the density at the nucleus by a straight line that is fitted to the measured shifts of 11 sites. Four of those are complex ions, which we calculated in salts of our own choice. We haven't compared this nucleus's calculated couplings with measured ones.", "Where the asymmetry is near 1, the signs and Vzz's axis say little."], "values": {"sites": {"Ru": {"isomer_shift_mm_per_s": -0.35, "quadrupole_coupling_mm_per_s": -0.57, "Vzz_1e21_V_per_m2": -7.37, "asymmetry": 0.97, "Vzz_axis": "at right angles to c (towards a neighbouring B)"}}}, "structure": {"cell": {"a": 4.198, "c": 5.689}, "sites": [["Sr", "1a", 0, 0, 0], ["Ru", "2e", 0, 0.5, 0.5], ["Ga", "2h", 0.5, 0.5, 0.2421], ["B", "1b", 0, 0, 0.5]], "relaxed_in": "r²SCAN", "starting_structure": "a calculated one from the Alexandria database"}, "ground_state": {"method": "r²SCAN", "program": "dft", "energy_above_hull_meV_per_atom": 0, "magnetic_order": "none"}, "notes_on_the_results": {"notes": ["By Löwdin's projections, Ru's d orbitals hold 7.37 electrons, and dxy + dx²−y² − (dxz + dyz)/2 − dz² is +0.32, with z along the axis of Vzz. These counts move charge from anions to cations, so they compare only between sites with like neighbours, and to about 0.03 electron. A positive imbalance makes Vzz more positive, but uneven p orbitals, which aren't counted, often outweigh it."]}, "run_times": {"this_property": ["r²SCAN single point with electric field gradients (6 atoms, 3,920 k-points): 10 s on 16 vCPUs (AMD EPYC).", "r²SCAN single point with electric field gradients (6 atoms, 1,936 k-points): 17 s on 4 vCPUs (AMD EPYC).", "r²SCAN single point (6 atoms, 864 k-points): 13 s on 4 vCPUs (AMD EPYC).", "Together these used 4.7 vCPU-minutes."]}}